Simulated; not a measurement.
{"formula": "BaHI3O9", "space_group": "P2_1/c", "property": "point defect", "of": {"defect": "S on O's site", "site": ["O", "4e", 0.2329, 0.6277, 0.4874]}, "method": {"name": "r²SCAN supercell at one k-point, searched from several starting structures in PBEsol, corrected for its size, and set against HSE06's band edges", "program": "VASP 6.6.1, with our DFT code for the band edges and the permittivity, and pydefect 0.10.1 for the correction"}, "notes": ["The band edges are HSE06's, by our DFT code, 4.7 eV apart. Aligned by the mean electrostatic potential, HSE06's valence-band top lies 0.58 eV below r²SCAN's, and its conduction-band bottom 0.32 eV above r²SCAN's, whose gap is 3.84 eV with the supercell's settings. These values leave out spin–orbit coupling, which narrows the ground state's gap by 0.11 eV. Unless it is said below, a deep level stays put while those edges move, so its depth changes by that edge's shift.", "The remaining notes are on the crystal's structure and ground state.", "The gap in r²SCAN is typically 20 to 30% too narrow, by our tests.", "With spin–orbit coupling a gap in r²SCAN is usually too narrow, so it needn't be nearer the real one than the gap without."], "caution": "Some of these results are doubtful; see the notes after them.", "values": {"stable_charges": null, "transition_levels": null, "formation_energy_with_fermi_level_at_valence_band_top_eV": null, "formation_energy_with_fermi_level_in_mid_gap_eV": null}, "structure": {"cell": {"a": 7.793, "b": 8.038, "c": 13.849, "beta": 92.76}, "sites": [["Ba", "4e", 0.1513, 0.2041, 0.001], ["H", "4e", 0.2817, 0.6635, 0.6759], ["I", "4e", 0.0299, 0.5095, 0.2318], ["I", "4e", 0.3219, 0.6696, 0.9667], ["I", "4e", 0.4335, 0.2054, 0.2715], ["O", "4e", 0.0071, 0.1889, 0.6701], ["O", "4e", 0.0527, 0.5469, 0.6526], ["O", "4e", 0.1623, 0.1031, 0.3287], ["O", "4e", 0.1804, 0.5526, 0.0415], ["O", "4e", 0.2329, 0.6277, 0.4874], ["O", "4e", 0.3375, 0.7019, 0.7367], ["O", "4e", 0.3378, 0.1005, 0.8045], ["O", "4e", 0.4031, 0.2152, 0.1421], ["O", "4e", 0.485, 0.1758, 0.4524]], "relaxed_in": "r²SCAN", "starting_structure": "a measured one from the Crystallography Open Database"}, "ground_state": {"method": "r²SCAN", "program": "our DFT code", "energy_above_hull_meV_per_atom": 0, "magnetic_order": "none"}, "notes_on_the_results": {"notes": ["Charges from +4 to −2 were calculated, in a supercell of 112 atoms whose images lie 11.2 Å apart. There, at one mean-value k-point, away from Γ, VASP relaxed 28 defect structures with PBEsol, and then, with r²SCAN, the best at each charge that the defect held. A relaxation stops, often at its first step in the second functional, once it is predicted to gain under 4 meV more in the first or 8 meV in the second, and that gain is counted. One that runs out of steps may have up to 50 meV left. The size correction (after Kumagai and Oba) uses a static permittivity of 9.0 to 11.4 by axis. Of three sites it is on the one that is lowest at a charge of 0, by 0.17 and 0.31 eV in PBEsol. Its other charges were started only there, and on another site its levels may differ. Of the nine sites that O has, only three were calculated.", "The defect's levels aren't settled, since at a charge of −1 a run didn't finish or didn't settle, and at a charge of +4, +1 and 0 the whole cell rearranged.", "The study goes on without counting those runs of the defect, so none of the numbers below is settled. As the Fermi level rises through the gap, the defect's charge goes from +4 to +3, then +2, then 0, then −2. (+4/+3) lies 0.07 eV above the valence-band top and 4.67 eV below the conduction-band bottom. (+3/+2) lies 1.39 eV above the valence-band top and 3.34 eV below the conduction-band bottom. (+2/0) lies 2.23 eV above the valence-band top and 2.50 eV below the conduction-band bottom. It takes more than one electron at once (negative U), and there the charge +1 lies 1.13 eV higher. (0/−2) lies 3.59 eV above the valence-band top and 1.15 eV below the conduction-band bottom. It takes more than one electron at once (negative U), and there the charge −1 lies 0.79 eV higher.", "At a charge of 0, it has 1 H at 2.23 Å, 1 I at 2.24 Å and 1 Ba at 3.07 Å, where O had 1 I at 1.80 Å and 1 Ba at 2.75 Å, and lies 0.8 Å off the site. At a charge of +2, it has 3 O at 1.49 to 1.72 Å, where O had 1 I at 1.80 Å (of which 1 I is now 3.03 Å away), and lies 1.3 Å off the site, and one O atom has moved 1.6 Å towards the defect's site. At a charge of −2, it has 1 H at 2.21 Å, 1 I at 2.24 Å and 1 Ba at 3.07 Å, where O had 1 I at 1.80 Å and 1 Ba at 2.75 Å, and lies 0.7 Å off the site, and one O atom has moved 1.3 Å off its site. At a charge of +3, with one unpaired electron and 63% of the atoms' spin on one I and one O, it has 3 O at 1.48 to 1.68 Å, where O had 1 I at 1.80 Å (of which 1 I is now 3.16 Å away), and lies 1.4 Å off the site, and one H atom has moved 1.3 Å off its site. At a charge of +4, it has 2 O at 1.54 Å, where O had 1 I at 1.80 Å (of which 1 I is now 3.00 Å away), and lies 2.1 Å off the site.", "Formation energy, not settled: 8.41 eV with the Fermi level in mid-gap (2.48 eV at the valence-band top and 6.12 eV at the conduction-band bottom), with chemical potentials, counted from the elements at 0 K, of −6.04 eV for S and 0.00 eV for O, in equilibrium with solid H₂O from the Materials Project, solid Ba(IO₃)₂ from the Materials Project and solid BaSO₄ from the Materials Project. By these energies the crystal can't form from H₂, I₂ and O₂ at 1000 K and 1 bar (−0.71 eV for H, −1.06 eV for I and −1.10 eV for O), so the growth that needs the least of those gases is taken, whether or not it is the best.", "At a charge of +3 the defect can capture an electron from the conduction-band bottom, which frees 3.34 eV. Its luminescence isn't settled, since its levels aren't, so these numbers are only for information. The atoms then move, by 6.0 amu^½ Å in mass-weighted distance, and give 1.03 eV to phonons, so the emission peaks at 2.32 eV. Of that relaxation, 0.20 eV is the correction for the cell's size, mostly for the ions' polarisation beyond it. The motion and its forces are only those within the cell. By the forces that set off that motion, the phonons' mean energy is 56 meV, and so the Huang–Rhys factor is 18. That makes the band 0.56 eV wide at half its height in the cold, and 0.63 eV at 300 K. The two states' parabolas cross 1.3 eV up, which is the classical barrier to capture without light. Any error in HSE06's gap passes into these energies.", "At a charge of +4, +1, 0 and −1 at least one starting structure didn't settle, or rearranged the whole cell, and is left out. That near the valence-band top, and at so high a charge, (+4/+3) may not lie in the gap at all, given the error of the correction for the cell's size.", "These further numbers aren't settled. States at a charge of +4, +1 and 0 aren't counted, since the whole cell rearranged. If they are counted, then by r²SCAN's own states, at +4, +3, +2, +1, 0, −1 and −2, (+4/+3) lies 1.00 eV above the valence-band top, the uncounted state at a charge of +1 misses being stable by 0.57 eV and the uncounted state at a charge of 0 misses being stable by 0.39 eV.", "No charge more positive than +4 was calculated, though it may reach one, so a level may be missing, and the formation energy too high. At a charge of +4 it has moved so far that it is really an interstitial beside a vacancy. An electron that might trap itself beside it wasn't sought. Only the nearest neighbours are listed, so longer bonds may be left out.", "The remaining notes are on the crystal's structure and ground state.", "The ground state's band edges weren't searched for again with spin–orbit coupling, so its gap with that may be too wide."], "on_the_method": {"known_error": "This sort of defect wasn't checked systematically, but donors' levels deeper than 0.1 eV were 0.4 eV from measured ones on average, and anion vacancies' 0.6 eV; formation energies were 0.5 eV off for Schottky and Frenkel pairs, nearly all in halides, and a like calculation of neutral oxygen vacancies was 0.8 eV off."}}, "run_times": {"this_property": ["Our DFT code, r²SCAN single point (56 atoms, 12 k-points): 9 s on 16 vCPUs (AMD EPYC).", "Our DFT code, HSE06 single point with band energies (56 atoms, 8 k-points, bands at 2 k-points): 4.8 min on 32 vCPUs (AMD EPYC).", "Our DFT code, r²SCAN single point with band energies (56 atoms, 24 k-points, bands at 4 k-points): 20 s on 16 vCPUs (AMD EPYC).", "Our DFT code, r²SCAN DFPT Γ-point phonons, permittivity and Born charges with their ground state (56 atoms, 12 k-points, further k-points of its own for the field's response): 9.4 min on 16 vCPUs (Intel Xeon).", "pydefect, finite-size charge corrections, 29 runs: 2 to 4 s each on 4 vCPUs (Intel Xeon), summing to 67 s.", "Its runs, timed or not, include those on the perfect crystal, and any on an element, but not those behind its hull of competing phases."]}}